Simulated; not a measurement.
{"formula": "Zr6Ru7Ga16", "space_group": "Fm-3m", "property": "optical response and colour of a metal", "method": {"name": "r²SCAN", "program": "dft", "known_error": "In our tests on 21 metals, its reflectance near 633 nm missed the measured one by 4 percentage points in the median, but by 19 to 28 in copper, TiN and AuAl₂, and in an earlier test by 38 in VN."}, "notes": ["The spectrum is that of independent particles, without local fields or spin–orbit coupling. The free electrons' damping isn't calculated, but taken as 0.1 eV. The transitions between bands are smeared by 0.1 eV, and their lifetimes, which would smooth peaks and dips, are left out.", "A reflectance is a flat surface's at normal incidence, and the colour is that of its mirror reflection in daylight. They and ε are means over polarisations. The film is free-standing and has that mean ε, and the sunlight is AM1.5G. The sphere is far smaller than the wavelength, and a value for a range is a mean over photon energy.", "The lowest plasmon is taken as the first energy at which ε₁ rises through zero with an ε₂ under 2, or under 5 if that zero is sharp. The strongest peak of energy loss can lie far higher. Over 8 eV ε₁ often grazes zero, so the plasmon can be many eV wide, and another zero could have counted. Its energy hasn't been tested against measurement."], "structure": {"cell": {"a": 12.322}, "sites": [["Zr", "24e", 0.2833, 0, 0], ["Ru", "4a", 0, 0, 0], ["Ru", "24d", 0, 0.25, 0.25], ["Ga", "32f", 0.1238, 0.1238, 0.1238], ["Ga", "32f", 0.3445, 0.3445, 0.3445]], "relaxed_in": "r²SCAN", "starting_structure": "a calculated one from the Materials Project"}, "values": {"unscreened_plasma_energy_of_free_electrons_eV": 2.35, "lowest_plasmon_eV": 17.91, "interband_onset_eV": null, "reflectance_percent": {"450 nm": 41, "550 nm": 56, "633 nm": 58, "650 nm": 58}, "permittivity_at_633_nm": {"ε1": -4.2, "ε2": 20}, "interband_ε2": {"0.5 eV": 110, "0.75 eV": 78, "1 eV": 43, "1.25 eV": 35, "1.5 eV": 25, "2 eV": 19, "3 eV": 9.4, "5 eV": 10}, "plasmonic_quality_−ε1/ε2_at_633_nm": 0.22, "colour_CIELAB": {"L*": 79, "a*": -2, "b*": 15, "C*": 15}, "sunlight_absorbed_by_an_opaque_piece_percent": 40, "daylight_through_a_10_nm_film_percent": 29, "absorption_of_a_small_sphere_in_water_um2_per_um3": {"400 to 700 nm": 20, "700 to 1350 nm": 4.9}, "mean_interband_ε2_from_800_to_2500_nm": 56}, "ground_state": {"method": "r²SCAN", "program": "dft", "energy_above_hull_meV_per_atom": 64, "magnetic_order": "none"}, "notes_on_the_results": {"notes": ["The mean ε₁ first rises through zero at 0.19 eV, but with an ε₂ of 175 that is too damped to count as a plasmon. The lowest zero that is sharp, or has little loss, is the plasmon at 17.91 eV.", "Up to 8 eV, the mean ε₂ of the transitions between bands has a local peak of 12 at 4.7 eV. It is already over 1 at 0.3 eV, the lowest energy that is looked at, so no onset is given. A clear window, in which it stays under 1 just above the plasmon, is looked for only where the plasmon lies under 5 eV.", "The absorption of a small sphere of it in water has no strong, clear peak between 0.5 and 5 eV, but rises to 43 μm² per μm³ by 5 eV. The sphere's plasmon needs ε₁ near −3.5 and a small ε₂."]}, "run_times": {"this_property": ["r²SCAN single point with independent-particle optics (29 atoms, 5×5×5 k-mesh, 403 bands, k·p interpolation between the k-points): 2.8 min on 4 vCPUs (AMD EPYC)."]}}